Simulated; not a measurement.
{"formula": "SiSe2", "space_group": "I4/mcm", "property": "point defect", "of": {"defect": "Al on Si's site"}, "method": {"name": "HSE06 supercell at one k-point, with the atoms held where r²SCAN+rVV10 left them after a search in PBEsol, and corrected for its size", "program": "VASP 6.6.1, with our DFT code for the band gap and the permittivities, and pydefect 0.10.1 for the correction"}, "notes": ["Charges from +1 to −1 were calculated, in a supercell of 48 atoms whose images lie 11.8 Å apart. There, at one mean-value k-point, away from Γ, VASP relaxed seven defect structures with PBEsol, and then, with r²SCAN+rVV10, the best at each charge that the defect held. A relaxation stops, often at its first step in the second functional, once it is predicted to gain under 4 meV more in the first or 8 meV in the second, and that gain is counted. One that runs out of steps may have up to 50 meV left. The size correction (after Kumagai and Oba) uses a static permittivity of 4.2 to 9.0 by axis.", "Only the nearest neighbours are listed, so longer bonds may be left out.", "The remaining notes are on the crystal's structure and ground state.", "The gap in r²SCAN+rVV10 is typically 20 to 30% too narrow, by our tests."], "caution": "Some of these results are doubtful; see the notes after them.", "structure": {"cell": {"a": 7.822, "c": 5.91}, "sites": [["Si", "4b", 0, 0.5, 0.25], ["Se", "8h", 0.1573, 0.6573, 0]], "relaxed_in": "r²SCAN+rVV10", "starting_structure": "a calculated one from the Materials Project"}, "values": {"host_band_gap_eV": 2.5, "stable_charges": [0, -1], "transition_levels": [{"charges": "0/-1", "above_valence_band_eV": 0.55, "below_conduction_band_eV": 1.95}]}, "ground_state": {"method": "r²SCAN+rVV10", "program": "our DFT code", "energy_above_hull_meV_per_atom": 30, "magnetic_order": "none"}, "notes_on_the_results": {"notes": ["VASP then ran HSE06 on two of the defect's structures and on the perfect cell, with the atoms held. Those are the states that were stable in r²SCAN or might become so, and the hybrid hasn't tested any other charge. The valence-band top is the perfect cell's highest level, moved by r²SCAN's step from its k-point to the true top, and the gap of 2.5 eV is HSE06's by our DFT code.", "As the Fermi level rises through the gap, the defect's charge goes from 0 to −1. (0/−1) lies 0.55 eV above the valence-band top and 1.95 eV below the conduction-band bottom. No positive state was found to be stable in the gap.", "Counting from the valence-band top, the study from r²SCAN+rVV10's energies, in the same gap, has (0/−1) at 0.74 eV.", "At a charge of −1, it has 4 Se at 2.39 Å, where Si had 4 Se at 2.28 Å. At a charge of 0, with one unpaired electron and 78% of the atoms' spin on eight Se, it has 4 Se at 2.39 Å, where Si had 4 Se at 2.28 Å.", "HSE06 often makes so wide a gap too narrow, by a few tenths of an eV or, in the widest, by over 2 eV, so levels may lie further from one edge or both than is given, and one just inside the true gap may be missed.", "The remaining notes are on the crystal's structure and ground state.", "The crystal lies 30 meV per atom above another structure of this formula, one built by analogy with a form of SiS₂, in space group P2_1/c, whose strongest bonds, judged by their lengths, form layers."], "on_the_method": {"known_error": "Only two deep acceptors' levels were checked, which were 0.06 and 0.13 eV deeper than measured."}}, "run_times": {"this_property": ["Our DFT code, r²SCAN single point, 2 runs (6 atoms): 5 s (45 k-points) and 7 s (256 k-points) on 4 vCPUs (AMD EPYC).", "Our DFT code, r²SCAN single point with band energies, 3 runs (6 atoms, 45 k-points): from 5 s (bands at 25 k-points) to 10 s (bands at 60 k-points) on 4 vCPUs (AMD EPYC), summing to 22 s.", "Our DFT code, HSE06 single point with band energies (6 atoms, 45 k-points, bands at 3 k-points): 19 s on 16 vCPUs (Intel Xeon).", "Our DFT code, r²SCAN single point with band energies (6 atoms, 5×5×5 k-mesh, bands at 4 k-points): 5 s on 4 vCPUs (Intel Xeon).", "Our DFT code, r²SCAN DFPT Γ-point phonons, permittivity and Born charges with their ground state (6 atoms, 96 k-points, further k-points of its own for the field's response): 21 s on 16 vCPUs (Intel Xeon).", "pydefect, finite-size charge corrections, 14 runs: 2 to 3 s each on 4 vCPUs, summing to 32 s.", "Its runs, timed or not, include those on the perfect crystal, and the semilocal search for the defect's structures."]}}